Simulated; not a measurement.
{"step": "Al(acac)I* → AlI* + acac*", "abbreviations": {"acac": "acetylacetonate, C5H7O2"}, "face": "NiAl(100)", "about": "Part of a network of reactions for the thermal atomic layer deposition of NiAl on itself. The slab was cut from the crystal at rev-vdW-DF2's lattice (a = 2.881 Å), and is 8.6 Å thick, with its lowest 57% of atoms held and Al outermost. In rev-vdW-DF2 its surface energy is 26% above that of the lowest face that was tried, (110), at chemical potentials midway between those of the film's equilibria with its two neighbouring solids. In rev-vdW-DF2's tests of this slab with Cl, CO and an adatom, a finer k-mesh than the energies' moved an energy of adsorption by up to 0.02 eV (1.4%), a wider cell (where the site was the same) by 0.007 eV (0.4%), and more held layers by 0.03 eV (1.9%), where the percentages are of those energies' mean size.", "method": "Plane-wave PAW DFT in our DFT code. rev-vdW-DF2 made the structures and vibrations, from starts that learned potentials proposed, and r²SCAN+rVV10, optB88-vdW and RPBE are single points on those structures. optB88-vdW is close kin to rev-vdW-DF2, so their agreement shows little, and RPBE has no dispersion, so it binds large fragments too weakly. A star marks what is adsorbed. Each fragment is alone in its cell on a clean face, where a film that grows is crowded and rough. Energies are electronic, with no zero-point energy unless they say so. The slab is Al48Ni36, with its lowest 48 atoms held, in a cell of 1.00 nm² by 27.5 Å, with a dipole correction. Its k-mesh is 2×2 shifted for structures and 3×3 shifted for energies, which are extrapolated from a Gaussian smearing of 0.2 eV. Each energy had a search for lower electronic states. rev-vdW-DF2's also tested for a magnet, and the other methods have spin only where it found one. Wavenumbers are with the slab held still, so by the reduced mass the stretch of a bond to one of its atoms is too low, by up to about half where that atom is much the lighter. Reactants and products are each at their lowest found, and apart, from runs that aren't among those timed here. Atoms count as bonded within 1.22 times the sum of their covalent radii plus 0.1 Å, and hollows of different stacking aren't told apart.", "search": "The learned potential PET-MAD began 32 scans, and refined the lowest, which it also tried at 24 other places. Another learned potential climbed from 32 copies of the lowest tops. DFT tried 2 of the lowest paths, and a lower one may exist. Moves between sites and conformers are taken to be faster than the step. One calculator jumped between all these structures, which is the likely cause of any warning on its trajectory's energy.", "known_errors": ["Against 15 barriers of small molecules on Ru, Rh, Ir and NiAl, derived from measurements (three are those of functionals that match molecular beams, one of them RPBE), the mean absolute error was 0.41 eV (46% of the mean size) in rev-vdW-DF2, 0.50 (55%) in r²SCAN+rVV10, 0.35 (39%) in optB88-vdW and 0.16 (18%) in RPBE. On average rev-vdW-DF2 put the 7 from the gas 0.56 eV (77%) too low, the 5 splittings on the surface 0.29 eV (31%) too low and the 3 recombinations 0.28 eV (22%) too high. In rev-vdW-DF2, 29 differences between them of over 0.2 eV (0.87 on average) were 58% off, and 86% had the right sign. So rev-vdW-DF2 missed our pass mark (0.2 eV and 25%, with differences under 50% off and 85% right in sign). RPBE met it. Trends between faces are barely tested. No measured case had a halogen, a precursor or a large ligand, or was on Mo or a silicide.", "In all 26 whole reactions that were checked against tabulated enthalpies (of metal halides, carbonyls and RuO₄), all four methods put the way from the gaseous precursor to the film too far uphill, by a mean 1.6 to 1.9 eV a molecule (47% to 57% of the mean size). Their spread doesn't show this error, and how it's shared among the steps is unknown.", "A random 162 steps were searched again on PET-MAD alone, about three times as hard and from another seed. In rev-vdW-DF2 its top was over 0.1 eV lower (about 14% of a typical barrier) in 24, and that much higher in 11. Only 10 of the lower ones were converged saddles that lead to the products, and those were at most 0.5 eV lower.", "As a test of the program alone, VASP made r²SCAN+rVV10 single points on the same structures for 1099 steps of smaller fragments without spin. Its barriers differed from our DFT code's by a mean 0.004 eV (0.6% of their mean size), and by at most 0.03."], "outcome": "The top is a saddle that was converged on DFT's forces, with a negative curvature along its mode. DFT relaxations from its two sides gave the structures before and after it. Those could stop at 0.05 eV/Å, so either may be a shelf and no true minimum.", "top_above_the_reactants_eV": {"rev-vdW-DF2": 0.89, "r²SCAN+rVV10": 1.13, "optB88-vdW": 0.98, "RPBE": 0.67, "range": "0.46 eV, 50% of their mean size (0.24 eV without RPBE)"}, "reaction_energy_eV": {"rev-vdW-DF2": 0.03, "r²SCAN+rVV10": 0.22, "optB88-vdW": 0.06, "RPBE": -0.28, "range": "0.50 eV, 339% of their mean size (0.19 eV without RPBE)", "signs": "differ, but only by RPBE's"}, "rates": {"about": "By transition-state theory, at kT/h over the highest in free energy of the top and the two sides, with no tunnelling, diffusion or count of equivalent paths. Where two fragments meet, a constant is per site, and is to be multiplied by both coverages. The adsorbate's atoms vibrate harmonically on a rigid slab, with imaginary modes and those under 50 cm⁻¹ raised to that, which understates the entropy of what is loosely bound.", "°C": [200, 300, 400], "forward": {"rev-vdW-DF2_zero_point_change_to_the_top_eV": 0.0, "rev-vdW-DF2_prefactor_over_the_top_at_300_°C_per_s": "4.3e+13", "log10_rate_constant_per_s": {"rev-vdW-DF2": [4.1, 5.8, 7.0], "r²SCAN+rVV10": [1.6, 3.7, 5.2], "optB88-vdW": [3.2, 5.1, 6.4], "RPBE": [6.5, 7.8, 8.7], "range": [4.9, 4.1, 3.5], "range_without_RPBE": [2.5, 2.1, 1.8]}}, "backward": {"rev-vdW-DF2_zero_point_change_to_the_top_eV": 0.03, "rev-vdW-DF2_prefactor_over_the_top_at_300_°C_per_s": "3.3e+13", "log10_rate_constant_per_s": {"rev-vdW-DF2": [3.9, 5.6, 6.8], "r²SCAN+rVV10": [3.4, 5.2, 6.5], "optB88-vdW": [3.4, 5.2, 6.5], "RPBE": [3.0, 4.9, 6.2], "range": [0.9, 0.7, 0.6], "range_without_RPBE": [0.5, 0.4, 0.3]}}}, "in_rev-vdW-DF2": {"apart": {"Al(acac)I*": "C to 1 Al (×2); O to 1 Al (×2)", "AlI*": "Al to 4 Al", "acac*": "C to 1 Al (×3); O to 2 Al (×2)"}, "along_the_path": {"before": {"eV_against_the_top_on_the_structures_mesh": -0.79, "parting_Al1–O7_Å": 1.87, "bonded": "Al to 3 Al; C to 1 Al; O to 1 Al (×2)"}, "top": {"eV_against_the_top_on_the_structures_mesh": 0.0, "parting_Al1–O7_Å": 2.61, "bonded": "Al to 3 Al; C to 1 Al (×2); O to 2 Al; O to 1 Al"}, "after": {"eV_against_the_top_on_the_structures_mesh": -0.77, "parting_Al1–O7_Å": 4.91, "bonded": "Al to 4 Al; C to 1 Al (×2); O to 2 Al; O to 1 Al"}}, "at_the_top": {"bonds_to_the_slab_Å": {"Al1–Al(s)": [2.56, 2.61, 3.17], "C6–Al(s)": [2.13], "O7–Al(s)": [1.83, 2.1], "C8–Al(s)": [2.22], "O15–Al(s)": [1.89]}, "own_bonds_Å": {"C2–C6": 1.52, "C6–O7": 1.51, "C6–C8": 1.53, "C8–C10": 1.42, "C10–C11": 1.5, "C10–O15": 1.3, "Al1–I16": 2.53}, "bader_charge_e": -2.8, "bader_charges_e": {"Al1": 0.41, "C2": 0.03, "C6": -0.16, "O7": -1.41, "C8": -0.44, "C10": 0.69, "C11": 0.01, "O15": -1.33, "I16": -0.72}, "work_function_eV": {"clean": 4.22, "with_it": 4.27}, "largest_move_of_a_slab_atom_Å": 0.22, "wavenumbers_cm-1": "26i 19 35 86 88 109 110 141 154 188 195 238 253 270 286 344 383 410 471 502 538 585 678 708 830 895 936 981 996 1001 1061 1099 1189 1338 1348 1372 1392 1414 1421 1430 1441 2913 2926 2978 2979 2993 3018 3038", "structure_Å": "Al1 0.00 0.00 2.05; C2 -4.00 1.07 3.01; H3 -4.19 0.00 2.80; H4 -3.26 1.13 3.82; H5 -4.95 1.51 3.37; C6 -3.53 1.78 1.76; O7 -2.25 1.12 1.32; C8 -3.23 3.25 2.04; H9 -4.03 3.72 2.63; C10 -1.94 3.75 2.35; C11 -1.75 4.89 3.30; H12 -2.69 5.41 3.52; H13 -1.00 5.60 2.92; H14 -1.36 4.48 4.25; O15 -0.85 3.31 1.78; I16 -0.20 0.20 4.57; Al(s) -0.17 -1.60 0.05; Al(s) 1.47 0.92 0.10; Al(s) -1.00 2.35 0.16; Al(s) -4.84 1.67 0.08; Al(s) -2.49 0.02 -0.12; Al(s) -3.37 4.12 0.00"}}, "run_times": ["a search for a fragment's poses with the learned potential PET-MAD (100 atoms): 1,042 s on 16 vCPUs (AMD EPYC).", "a search for a step's saddles with the learned potential PET-MAD (100 atoms): 791 s on 16 vCPUs (AMD EPYC).", "rev-vdW-DF2 search for a saddle and its ends in our DFT code, with the learned potential PET-MAD choosing the steps (100 atoms): 516 s on 16 vCPUs (AMD EPYC).", "rev-vdW-DF2 relaxation of a slab in our DFT code (84 atoms): 53 s on 16 vCPUs (Intel Xeon).", "rev-vdW-DF2 single point on a slab in our DFT code, with a search for lower electronic states, 3 runs (84 to 100 atoms): 37 to 383 s each on 16 vCPUs (AMD EPYC, Intel Xeon).", "r²SCAN+rVV10 single point on a slab in our DFT code, with a search for lower electronic states, 2 runs (84 to 100 atoms): 130 to 326 s each on 16 vCPUs (AMD EPYC, Intel Xeon).", "optB88-vdW single point on a slab in our DFT code, with a search for lower electronic states, 2 runs (84 to 100 atoms): 40 to 73 s each on 16 vCPUs (AMD EPYC, Intel Xeon).", "RPBE single point on a slab in our DFT code, with a search for lower electronic states, 2 runs (84 to 100 atoms): 44 to 129 s each on 16 vCPUs (Intel Xeon).", "searches for saddles and their ends with a learned potential, and not DFT (100 atoms): 25 s on one shared H100.", "rev-vdW-DF2 force constants of an adsorbate by finite differences in our DFT code, 3 runs (100 atoms): 473 to 1,934 s each on 16 vCPUs (AMD EPYC, Intel Xeon)."]}